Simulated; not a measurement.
{"formula": "LiSnSbS4", "space_group": "Imma", "property": "band gap", "method": {"name": "HSE06, without phonons or spin–orbit coupling, but for the values that name the coupling", "program": "dft", "known_error": "In our tests on 27 semiconductors to which it gave under 1 eV, HSE06 missed the measured gap by 0.2 eV on average."}, "notes": ["The change that spin–orbit coupling makes to the gap is from HSE06 made self-consistent with it.", "Coordinates of k are in the reciprocal axes of the conventional cell."], "structure": {"cell": {"a": 7.618, "b": 7.829, "c": 10.95}, "sites": [["Li", "4e", 0, 0.25, 0.618], ["Sn", "4c", 0.25, 0.25, 0.25], ["Sb", "4a", 0, 0, 0], ["S", "8h", 0, 0.0224, 0.2517], ["S", "8i", 0.2497, 0.25, 0.0178]], "relaxed_in": "r²SCAN", "starting_structure": "a calculated one from the Alexandria database"}, "values": {"band_gap_eV": 0.59, "gap_type": "indirect", "valence_top_at": "zone-boundary point k = (0, 0, 1)", "conduction_bottom_at": "Γ", "least_direct_gap_eV": 1.5, "least_direct_gap_at": "zone-boundary point k = (0, 0, 1)", "band_gap_with_spin_orbit_eV": 0.59, "least_direct_gap_with_spin_orbit_eV": 1.49}, "ground_state": {"method": "r²SCAN", "program": "dft", "energy_above_hull_meV_per_atom": 40, "band_gap_eV": 0.13, "band_gap_with_spin_orbit_eV": 0.13, "magnetic_order": "none"}, "run_times": {"this_property": ["HSE06 single point with band energies, 2 runs (14 atoms, 48 k-points): 25 s (bands at 4 k-points) and 25 s (bands at 1 k-point) on 16 vCPUs (Intel Xeon).", "HSE06 single point (14 atoms, 16 k-points): 18 s on 16 vCPUs (Intel Xeon).", "HSE06+SOC single point (14 atoms, 16 k-points): 79 s on 16 vCPUs (Intel Xeon).", "Together these used 39 vCPU-minutes."]}}